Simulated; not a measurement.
{"formula": "TiSnO3", "space_group": "R-3", "property": "lattice thermal conductivity", "of": {"temperature_K": 600}, "method": {"name": "the phonons' Boltzmann equation with three-phonon, four-phonon and isotope scattering, and wave-like tunnelling between branches, on forces from r²SCAN+rVV10", "program": "The DFT code, phono3py 4.13 and FourPhonon 1.3, with our own scripts for the force constants", "known_error": "In our test of r²SCAN+rVV10 near 300 K on 14 crystals of layers or chains, and none of molecules, it was typically a factor of 1.4 from the measured value, and mostly too high."}, "notes": ["The crystal is taken as perfectly ordered, and any mixing of its elements on one kind of site, as in a solid solution, would usually lower the conductivity, and greatly if their masses differ widely.", "The conductivity is a mean over directions, for the perfect lattice as it is at 0 K, whether or not that survives to this temperature.", "The force constants were fitted to the forces in 142 randomly displaced supercells, with Born charges found by perturbation theory with r²SCAN.", "The strongest bonds set the cubic forces' share, which says little of a loosely held atom.", "The carriers' medians are weighted by the heat that each mode carries, and that of the free path needn't be the product of the other two. These medians follow whichever modes still carry the heat, so more scattering can raise them.", "Branches are counted from the lowest at each wavevector.", "The phonons' mesh has 1,089 wavevectors, and a listed mode's share of the heat is that of all its equivalent wavevectors together. The modes nearest Γ also stand for the longer waves that the mesh misses, so their shares, and those of the lowest frequencies, depend on the mesh.", "Tunnelling between branches is in the conductivity, and is left out of the shares of the heat and of the medians.", "The grains' walls are taken to scatter every phonon.", "Wavevectors q are in the reciprocal axes of the conventional cell.", "The values leave out spin–orbit coupling.", "The remaining notes are on the crystal's structure and ground state.", "The gap in r²SCAN+rVV10 is typically 20 to 30% too narrow, by our tests."], "caution": "Some of these results are doubtful; see the notes after them.", "structure": {"cell": {"a": 5.061, "c": 20.541}, "sites": [["Ti", "6c", 0, 0, 0.1701], ["Sn", "6c", 0, 0, 0.393], ["O", "18f", 0.0012, 0.3554, 0.5519]], "relaxed_in": "r²SCAN+rVV10", "starting_structure": "a calculated one from the Materials Project"}, "values": {"conductivity_W_per_m_K": 4.9, "conductivity_by_axis_W_per_m_K": null, "isotopically_pure_conductivity_W_per_m_K": 4.9, "conductivity_in_100_nm_grains_W_per_m_K": 3.1, "frequency_below_which_heat_is_carried_in_100_nm_grains_cm-1": {"50%": 49, "90%": 236}, "percent_of_heat_by_the_lowest_three_branches_in_100_nm_grains": 82, "lattice_thermal_diffusivity_mm2_per_s": 1.9, "isochoric_heat_capacity_MJ_per_m3_K": 2.54, "heat_carriers": {"median_free_path_nm": 64, "median_speed_km_per_s": 3.0, "median_lifetime_ps": 20, "percent_of_heat_capacity_that_carries_half_the_heat": 0.42}, "frequency_below_which_heat_is_carried_cm-1": {"50%": 44, "90%": 120}, "percent_of_heat_by_frequency_cm-1": {"0 to 50": 70, "50 to 100": 19, "100 to 150": 2, "150 to 200": 2, "200 to 250": 1, "250 to 300": 2, "over 300": 3}, "percent_of_heat_by_branch": {"1": 24, "2": 26, "3": 40, "4": 0, "5": 0, "6": 0, "7 to 30": 9}, "modes_that_carry_the_most_heat": [{"branch": 3, "at": "q = (1/11, 0, 0)", "equivalent_wavevectors": 6, "frequency_cm-1": 43, "speed_km_per_s": 5.9, "lifetime_ps": 28, "percent_of_heat": 6.8}, {"branch": 3, "at": "q = (1/11, 0, 1/3)", "equivalent_wavevectors": 6, "frequency_cm-1": 44, "speed_km_per_s": 5.7, "lifetime_ps": 27, "percent_of_heat": 5.0}, {"branch": 3, "at": "q = (0, 1/11, 1/3)", "equivalent_wavevectors": 6, "frequency_cm-1": 43, "speed_km_per_s": 5.7, "lifetime_ps": 25, "percent_of_heat": 4.5}, {"branch": 2, "at": "q = (1/11, 0, 0)", "equivalent_wavevectors": 6, "frequency_cm-1": 25, "speed_km_per_s": 3.5, "lifetime_ps": 41, "percent_of_heat": 3.6}, {"branch": 3, "at": "q = (0, 0, 1/3)", "equivalent_wavevectors": 2, "frequency_cm-1": 12, "speed_km_per_s": 2.2, "lifetime_ps": 350, "percent_of_heat": 3.2}, {"branch": 2, "at": "q = (0, 1/11, 1/3)", "equivalent_wavevectors": 6, "frequency_cm-1": 27, "speed_km_per_s": 3.4, "lifetime_ps": 40, "percent_of_heat": 2.7}, {"branch": 3, "at": "q = (1/11, 0, 2/3)", "equivalent_wavevectors": 6, "frequency_cm-1": 46, "speed_km_per_s": 5.2, "lifetime_ps": 21, "percent_of_heat": 2.5}, {"branch": 1, "at": "q = (1/11, 0, 0)", "equivalent_wavevectors": 6, "frequency_cm-1": 12, "speed_km_per_s": 1.8, "lifetime_ps": 100, "percent_of_heat": 2.4}], "heat_capacity_weighted_anharmonic_linewidth_percent_of_frequency": 7.4, "cubic_forces_at_classical_thermal_displacements_percent_of_harmonic": 23, "four_phonon_percent_of_heat_carrying_phonons_scattering": 12, "tunnelling_percent_of_conductivity": 11}, "ground_state": {"method": "r²SCAN+rVV10", "program": "dft", "energy_above_hull_meV_per_atom": 27, "magnetic_order": "none"}, "notes_on_the_results": {"notes": ["The values by direction aren't settled, since the mesh of phonons is too coarse for them.", "The conductivity would be 16% higher without four-phonon scattering, and 4% lower in the relaxation-time approximation.", "Our own correction for the longest sound waves, which phono3py's mesh samples poorly, gives 13% of the conductivity.", "Tunnelling isn't calculated again for the mean values without four-phonon scattering, with one isotope of each element and in grains, but is held at 0.52 W/(m K).", "By the fitted force constants, the lowest optical mode at Γ is 101 cm⁻¹, moving the atoms mostly along c, with 99% of its kinetic energy on Ti; and the lowest mode of the waves that double the cell, at q = (0, 0, 3/2), is 28 cm⁻¹, moving the atoms mostly perpendicular to c, with 54% of its kinetic energy on Sn, 23% on Ti and 22% on O. Under 40 cm⁻¹ the fit can be off by tens of cm⁻¹, and can hide a weak instability.", "At 600 K its phonons are strongly damped. Heat then also shifts their frequencies, which is left out, and can change the value by a third or more.", "A separate calculation of its harmonic spectrum, by frozen waves, found no imaginary mode at its own wavevectors."]}, "run_times": {"this_property": ["Drawing of randomly displaced supercells: 3 s on 4 vCPUs (AMD EPYC).", "r²SCAN+rVV10 single point, 128 runs: from 7 s (40 atoms, 2×2×2 k-mesh) to 32 s (50 atoms, 3×3×3 k-mesh) on 16 vCPUs, summing to 27 min.", "r²SCAN+rVV10 single point, 18 runs (30 atoms, 12 k-points): 16 to 30 s each on 4 vCPUs, summing to 6.1 min.", "r²SCAN DFPT permittivity and Born charges with their ground state (10 atoms, 108 k-points, further k-points of its own for the field's response): 14 s on 16 vCPUs (AMD EPYC).", "phono3py and FourPhonon, phonon Boltzmann transport with three-phonon scattering and randomly sampled four-phonon processes, after a fit of force constants to given forces (10 atoms, 1,089 three-phonon q-points): 7.3 min on 16 vCPUs (AMD EPYC).", "Together these used 9.6 vCPU-hours."]}}